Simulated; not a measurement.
{"formula": "MnAl2TiO6", "space_group": "R3", "property": "relaxed structure and formation energy", "method": {"name": "r²SCAN+U (U = 1.7 eV on Mn and 1.4 eV on Ti)", "program": "dft", "known_error": "On oxides and halides with a U in our tests, it missed measured formation enthalpies by 0.03 eV per atom and volumes by 1% on average. Its competing phases and elements may have used any of our builds. Put on one zero, their energies agreed within 0.13 meV per atom in nine of ten, but about one magnetic run in fifty ended in another state."}, "notes": ["A learned potential took the relaxation's first steps, and DFT finished it. No distortion of lower symmetry was looked for, except any that an order of spins or orbitals brings, so the crystal may be unstable against one.", "The hull is built from a list of measured and predicted phases of these elements, in the same method. Most of those were relaxed by a learned potential and then loosely by DFT, which in a few left the potential's cell as it was.", "The energies of the metals with a U, and of O₂, F₂ and Cl₂, each have a shift that is fitted to measured formation enthalpies.", "A label such as Al1 counts that element's sites, in the structure's order.", "The formation energy is relative to Mn's fitted energy, fcc Al, Ti's fitted energy and O₂'s fitted energy.", "Our list of phases has no other structure of this formula, so none was compared.", "Its gap is called direct or indirect in the zone of the magnetic cell, which is twice as large as the crystal's primitive cell and folds its bands.", "In our tests on oxides of divalent Mn or Ni, the gap in r²SCAN with a U was mostly too narrow, by up to 1.8 eV.", "r²SCAN+U can choose the wrong magnetic order, or give one to a crystal that really has none."], "structure": {"cell": {"a": 4.983, "c": 13.307}, "sites": [["Mn", "3a", 0, 0, 0], ["Al", "3a", 0, 0, 0.2199], ["Al", "3a", 0, 0, 0.7206], ["Ti", "3a", 0, 0, 0.514], ["O", "9b", 0.0294, 0.3421, 0.7936], ["O", "9b", 0.0717, 0.718, 0.2882]], "relaxed_in": "r²SCAN+U (U = 1.7 eV on Mn and 1.4 eV on Ti)", "before_relaxation": {"source": "a calculated one from the Alexandria database", "space_group": "R3", "cell": {"a": 5.03, "c": 13.45}, "sites": [["Mn", "3a", 0, 0, 0], ["Al", "3a", 0, 0, 0.2198], ["Al", "3a", 0, 0, 0.7188], ["Ti", "3a", 0, 0, 0.5123], ["O", "9b", 0.0281, 0.342, 0.7927], ["O", "9b", 0.0723, 0.7183, 0.2872]]}}, "values": {"formation_energy_eV_per_atom": -3.058, "energy_above_hull_meV_per_atom": 60, "band_gap_eV": 2.49, "gap_is_direct": true, "least_direct_gap_eV": 2.49, "density_g_per_cm3": 4.4, "volume_Å3_per_atom": 9.54, "magnetic_order": "antiferromagnetic", "kind_of_order_is_decided_in_this_method": true, "net_moment_μB_per_formula_unit": 0.0, "dimensions_of_bonding": 3, "is_polar": true, "nearest_neighbours_Å": {"Al–O": 1.85, "Ti–O": 1.92, "Mn–O": 2.06}, "neighbours": {"Mn": "6 O (3 at 2.06 and 3 at 2.31 Å) [MnO₆ octahedron, uneven bonds, angles 72 to 112°]", "Al1": "6 O (3 at 1.85 and 3 at 2.00 Å) [AlO₆ octahedron, angles 83 to 98°]", "Al2": "6 O (3 at 1.90 and 3 at 1.96 Å) [AlO₆ octahedron, angles 80 to 96°]", "Ti": "6 O (3 at 1.92 and 3 at 2.04 Å) [TiO₆ octahedron, angles 76 to 107°]", "O1": "2 Al at 1.90 and 2.00 Å, 1 Ti at 1.92 Å and 1 Mn at 2.31 Å", "O2": "2 Al at 1.85 and 1.96 Å, 1 Ti at 2.04 Å and 1 Mn at 2.06 Å"}, "shortest_distances_of_other_pairs_Å": {"Al–Ti": 2.75, "Mn–Al": 2.93, "Mn–Ti": 3.52, "Al–Al": 3.63}, "lowest_mixture_of_other_formulas": [{"formula": "Al2O3", "space_group": "R-3c", "share_of_atoms": 0.5, "formation_energy_eV_per_atom": -3.397, "structure_is_from": "the Materials Project"}, {"formula": "MnTiO3", "space_group": "R-3", "share_of_atoms": 0.5, "formation_energy_eV_per_atom": -2.84, "structure_is_from": "the Materials Project"}], "energy_above_that_mixture_meV_per_atom": 60}, "notes_on_the_results": {"notes": ["Through its 6 O, Mn shares a face with 1 Al, edges with 3 Al, and corners with 3 Al and 6 Ti. Through its 6 O, Al1 shares a face with 1 Mn, edges with 3 Ti, and corners with 3 Mn and 6 Al (Al–O–Al 137 to 145°). Through its 6 O, Al2 shares a face with 1 Ti, edges with 3 Mn, and corners with 6 Al (Al–O–Al 137 to 145°) and 3 Ti. Through its 6 O, Ti shares a face with 1 Al, edges with 3 Al, and corners with 6 Mn and 3 Al.", "Occupations of the d shells' natural orbitals, out of 1 for each spin, with U = 1.7 eV on Mn and 1.4 eV on Ti: Mn, majority 1.00 × 2, 0.99, 0.98 × 2 and minority 0.09 × 2, 0.04, 0.03 × 2; Ti, majority 0.29 × 2, 0.17, 0.16 × 2 and minority 0.30 × 2, 0.16, 0.15 × 2."]}, "run_times": {"relaxation_and_ground_state": ["The learned potential PET-OMat, first guess at the structure, which DFT may not use (10 atoms): 12 s on 4 vCPUs (AMD EPYC).", "r²SCAN+U single point, 5 runs (spin-polarised): from 8 s (10 atoms, 98 k-points, light settings) to 20 s (10 atoms, 432 k-points) on 4 vCPUs (AMD EPYC), summing to 58 s.", "r²SCAN+U single point, 4 runs (spin-polarised): from 10 s (10 atoms, 8×8×8 k-mesh) to 16 s (20 atoms, 256 k-points) on 16 vCPUs (AMD EPYC), summing to 51 s.", "r²SCAN+U relaxation (10 atoms, 100 k-points, spin-polarised, 8 steps): 15 s on 4 vCPUs (AMD EPYC).", "r²SCAN+U single point with band energies, 2 runs (20 atoms, 256 k-points, spin-polarised): 17 s (bands at 31 k-points) and 23 s (bands at 68 k-points) on 16 vCPUs (AMD EPYC).", "Together these used 30 vCPU-minutes."]}}